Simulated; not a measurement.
{"formula": "PtSnS4", "space_group": "C2/m", "property": "Seebeck coefficient against doping and temperature", "of": {"carriers": "electrons"}, "method": {"name": "Boltzmann equation at a constant relaxation time, on r²SCAN's bands with spin–orbit coupling and without rVV10", "program": "The DFT code and BoltzTraP2 26.3.1", "known_error": "In our only tests with gaps over 1 eV in r²SCAN, on three oxides and TiCoSb, whose gaps reach 2.2 eV, it fell short of all 14 measured coefficients, typically by a third."}, "notes": ["BoltzTraP2 interpolated the bands from 614 k-points that symmetry leaves distinct, and misses further points near the edges by about 1 meV.", "Each mass is that of one parabolic band with as many electrons and the same conductivity or Seebeck coefficient.", "The values without an axis are for grains of all orientations side by side. In so low a symmetry the axes are the conductivity's principal ones, which are found anew at each doping and temperature.", "While one sign of carrier conducts, the coefficient depends on how the relaxation time changes with energy, and not on its length. The second set of values has scattering in proportion to the density of states, which in doped crystals missed measurements by more, nearly always falling short, and sometimes had the wrong sign.", "Doping only moves the Fermi level in the static crystal's bands, which is crude at 10²¹ per cm³. Phonon drag and polarons are left out, and whether the crystal can be so doped or so heated isn't calculated.", "The remaining notes are on the crystal's structure and ground state.", "The gap in r²SCAN+rVV10 is typically 20 to 30% too narrow, by our tests."], "caution": "Some of these results are doubtful; see the notes after them.", "structure": {"cell": {"a": 11.412, "b": 3.605, "c": 6.221, "beta": 100.86}, "sites": [["Pt", "2a", 0, 0, 0], ["Sn", "2d", 0, 0.5, 0.5], ["S", "4i", 0.1247, 0, 0.3552], ["S", "4i", 0.3841, 0, 0.1063]], "relaxed_in": "r²SCAN+rVV10", "starting_structure": "a calculated one from the Alexandria database"}, "values": {"net_doping_per_cm3": [1e+18, 1e+19, 1e+20, 1e+21], "seebeck_coefficient_microvolt_per_K": {"300 K": [-622, -424, -238, -101], "600 K": [-731, -533, -337, -156], "900 K": [-771, -578, -380, -188]}, "seebeck_coefficient_with_scattering_by_density_of_states_microvolt_per_K": {"300 K": [-539, -342, -155, -40], "600 K": [-652, -454, -260, -104], "900 K": [-706, -520, -324, -146]}, "seebeck_coefficient_by_axis_microvolt_per_K": {"best conducting": {"300 K": [-630, -433, -246, -113], "600 K": [-745, -547, -351, -169], "900 K": [-783, -588, -390, -195]}, "second": {"300 K": [-605, -407, -220, -79], "600 K": [-702, -504, -308, -126], "900 K": [-744, -553, -356, -166]}, "third": {"300 K": [-616, -418, -229, -69], "600 K": [-703, -505, -308, -122], "900 K": [-731, -553, -356, -165]}}, "conductivity_over_relaxation_time_1e18_per_ohm_m_s": {"300 K": [0.037, 0.37, 3.6, 29], "600 K": [0.029, 0.29, 2.9, 25], "900 K": [0.024, 0.24, 2.4, 22]}, "conductivity_over_relaxation_time_by_axis_1e18_per_ohm_m_s": {"best conducting": {"300 K": [0.068, 0.67, 6.6, 59], "600 K": [0.059, 0.58, 5.8, 54], "900 K": [0.051, 0.51, 5.1, 48]}, "second": {"300 K": [0.028, 0.28, 2.7, 19], "600 K": [0.018, 0.18, 1.8, 14], "900 K": [0.013, 0.13, 1.3, 11]}, "third": {"300 K": [0.015, 0.15, 1.4, 9.7], "600 K": [0.01, 0.1, 0.97, 7.3], "900 K": [0.0074, 0.072, 0.71, 5.9]}}, "undoped_seebeck_coefficient_microvolt_per_K": {"900 K": -29}, "undoped_seebeck_coefficient_with_scattering_by_density_of_states_microvolt_per_K": {"900 K": 340}, "undoped_seebeck_coefficient_by_axis_microvolt_per_K": {"best conducting": {"900 K": -327}, "second": {"900 K": 478}, "third": {"900 K": 116}}, "undoped_conductivity_over_relaxation_time_1e18_per_ohm_m_s": {"900 K": 0.0026}, "undoped_conductivity_over_relaxation_time_by_axis_1e18_per_ohm_m_s": {"best conducting": {"900 K": 0.0042}, "second": {"900 K": 0.0021}, "third": {"900 K": 0.0014}}, "undoped_carriers_of_each_sign_per_cm3": {"900 K": 5.3e+16}, "fermi_level_above_the_conduction_band_bottom_eV": {"300 K": [-0.12, -0.06, 0.01, 0.11], "600 K": [-0.31, -0.19, -0.07, 0.08], "900 K": [-0.52, -0.34, -0.16, 0.04]}, "conductivity_mass_in_electron_masses": {"300 K": [0.76, 0.77, 0.79, 0.97], "600 K": [0.97, 0.97, 0.99, 1.1], "900 K": [1.2, 1.2, 1.2, 1.3]}, "seebeck_mass_in_electron_masses": {"300 K": [2.7, 2.7, 2.8, 3.6], "600 K": [3.1, 3.2, 3.2, 3.2], "900 K": [3.0, 3.0, 3.0, 2.9]}, "highest_power_factor_over_relaxation_time_1e10_W_per_m_K2_s": {"300 K": 30, "600 K": 61, "900 K": 76}, "doping_at_that_power_factor_per_cm3": {"300 K": 7e+20, "600 K": 9e+20, "900 K": 1e+21}, "seebeck_coefficient_at_that_power_factor_microvolt_per_K": {"300 K": -116, "600 K": -165, "900 K": -188}, "gap_of_these_bands_eV": 1.44}, "ground_state": {"method": "r²SCAN+rVV10", "program": "dft", "energy_above_hull_meV_per_atom": 3, "magnetic_order": "none"}, "notes_on_the_results": {"notes": ["The bands have a gap of 1.44 eV, against a gap of 1.41 eV without spin–orbit coupling.", "Within 0.3 eV of their bottom, the conduction bands have minima at a point near k = (0.58, 0.23, 0.2) (4 valleys) and at a point near k = (0.3, 0.24, −0.25) (4 valleys, 0.07 eV higher). Here k is in the reciprocal axes of the conventional cell. Valleys with a barrier of under 15 meV between them count as one.", "At 900 K and light doping, the undoped crystal's own electrons and holes shrink the second set's values, which then hang on the gap.", "The undoped values hang on the gap, and the coefficient above all on the assumption that electrons and holes have the same relaxation time. At 900 K the two sets disagree even in its sign, so the bands alone don't settle it. At 900 K they hold only for a perfect crystal, since a real one's defects can outnumber so few carriers. At 300 and 600 K the gap is too wide for the sums to give them.", "The highest power factor is sought among the dopings of 10¹⁷ to 10²¹ per cm³ that give the coefficient the carriers' own sign, and leave the Fermi level within 0.5 eV of the gap. At 900 K it is still rising at one of those limits."]}, "run_times": {"this_property": ["r²SCAN single point, 2 runs (6 atoms): 7 s (80 k-points) and 14 s (300 k-points) on 4 vCPUs (AMD EPYC).", "r²SCAN single point with band energies, 3 runs (6 atoms, 80 k-points): from 10 s (bands at 15 k-points) to 16 s (bands at 142 k-points) on 4 vCPUs (AMD EPYC), summing to 38 s.", "r²SCAN+SOC single point with band energies, 3 runs (6 atoms, 80 k-points): from 13 s (bands at 264 k-points) to 30 s (bands at 302 k-points) on 16 vCPUs, summing to 60 s.", "BoltzTraP2, band interpolation and Boltzmann transport (6 atoms, 8 bands, 614 irreducible k-points): 11 s on 4 vCPUs (AMD EPYC).", "BoltzTraP2, band interpolation and search for valleys (6 atoms, 8 bands, 614 irreducible k-points): 8 s on 4 vCPUs (AMD EPYC).", "Together these used 21 vCPU-minutes."]}}